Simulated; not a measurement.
{"formula": "TaNbCAs", "space_group": "P-6m2", "property": "Bader charges", "method": {"name": "r²SCAN, with Bader's analysis of the density", "program": "our DFT code", "known_error": "In our tests on over 100 crystals, our DFT code's and VASP's mean charges of an element differed by 0.01 e in the median, and by about 0.3 e at most, in perchlorates, where our DFT code's match a calculation with all the electrons."}, "notes": ["Sites are numbered by element in the order of the structure's list, and are given only where an element's atoms differ by 0.05 e or more.", "A Bader charge is not an oxidation state: in a salt it's usually smaller, and in an alloy it also counts how the atoms share the space.", "Our own script averages the atoms' charges, and gives any maximum of the density on a bond between two like atoms of a non-metal or metalloid to those atoms.", "Electrons between the atoms, as in an electride, count as an atom's unless the density has a maximum there.", "The values leave out spin–orbit coupling."], "structure": {"cell": {"a": 3.34, "c": 11.829}, "sites": [["Ta", "2g", 0, 0, 0.3444], ["Nb", "2h", "1/3", "2/3", 0.156], ["C", "2i", "2/3", "1/3", 0.2529], ["As", "1a", 0, 0, 0], ["As", "1d", "1/3", "2/3", 0.5]], "relaxed_in": "r²SCAN", "starting_structure": "a calculated one from the Open Quantum Materials Database"}, "values": {"mean_charges_e": {"Ta": 1.63, "Nb": 1.47, "C": -1.94, "As": -1.17}, "charges_of_unlike_sites_e": {"As1": -1.13, "As2": -1.21}, "mean_basin_volumes_Å3": {"Ta": 12.5, "Nb": 12.5, "C": 11.9, "As": 20.3}}, "ground_state": {"method": "r²SCAN", "program": "our DFT code", "energy_above_hull_meV_per_atom": 26, "magnetic_order": "none"}, "run_times": {"this_property": ["Our DFT code, r²SCAN single point with Bader charges (8 atoms, 1,125 k-points): 34 s on 4 vCPUs (AMD EPYC)."]}}